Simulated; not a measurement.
{"material": "amorphous Ge₂₁As₂₀S₅₉", "family": "selector and phase-change alloys", "design": {"base": "S", "second": "As", "second_percent": 20, "third": "Ge", "third_percent": 21, "fourth": null, "fourth_percent": 0}, "nominal_atomic_percent": {"As": 20.0, "Ge": 21.0, "S": 59.0}, "method": "One cell of this glass, which learned potentials quenched from the melt and DFT then relaxed. One cell's values scatter about the glass's. The melts were cooled under a load, which was chosen to bring six trial glasses near their measured densities. So fast a quench leaves more disorder than a real glass has, and the composition may really crystallise or unmix. VASP then calculated the cells in r²SCAN+rVV10 at one k-point, without spin. A cell counts as relaxed if no force is over 0.15 eV/Å. A learned potential proposes how the ions follow a strain or a field, and directions in which it slides are pinned. That can leave one cell's modulus a fifth too high. The moduli are Voigt's averages, an upper bound. Neighbours are counted within 0.4 Å of the sum of their covalent radii but not across four-membered rings, and their means are over the atoms. The mean bond length averages each kind of bond's median. The formation energy is from the elements' crystals and molecules, whose runs had their own cutoff and k-meshes, with no correction. The electrons' responses are plain r²SCAN's. The spectrum is of independent electrons on a finer mesh, with the empty bands raised by HSE06's shift. Tauc's line is fitted where α is 100,000 to 400,000 per cm. The index is at 1550 nm, from that spectrum alone. The index leaves out the defects' absorption, below the Tauc gap or under 0.25 eV in r²SCAN. A nearly gapless cell's index can be a fifth from the others'.", "check_against_measurements": {"summary": "Against measurements on chalcogenide films and glasses, this method's mean error, and its root-mean-square error in a change, were: density 3% low and 4% (32 cases, and 1 with no value); Young's modulus 14% low and 20% (32 cases); index 7% high and 11% (18 cases); dielectric constant κ 4% high and 24% (8 cases, and 2 with no value); Tauc gap 22% low and 29% (27 cases). Over amorphous materials of all sorts, they were 1% high and 2% for 50 bond lengths, and 1% high and 13% for 53 coordination numbers. Between like materials the Tauc gap did no better than predicting no change. There were too few cases to judge dielectric constant κ. No formation energy or thermal conductivity was compared.", "properties": {"density": {"bar": "met", "least_change_taken_as_resolved": "10%"}, "Young's modulus": {"bar": "missed, with an error in a change of 20%, against a bar of 13% and 44% for predicting no change", "least_change_taken_as_resolved": "22%"}, "refractive index": {"bar": "missed, with an error in a change of 11%, against a bar of 3.5% and 22% for predicting no change", "least_change_taken_as_resolved": "13%"}, "mean bond length": {"bar": "missed, with an error in a change of 2.7% among films, against a bar of 2% and 22% for predicting no change", "least_change_taken_as_resolved": "4%"}, "mean coordination number": {"bar": "missed, with an error in a change of 13% (15% among films), against a bar of 10% and 69% for predicting no change", "least_change_taken_as_resolved": "17%"}}, "failed": {"Tauc gap, between like materials": "an error in a change of 29%, against a bar of 9% and 24% for predicting no change"}}, "atoms_in_the_cell": {"As": 20, "Ge": 21, "S": 59}, "density_g_per_cm3": 2.994, "youngs_modulus_gpa": 14.979, "mean_coordination": 2.62, "mean_bond_length_angstrom": 2.273, "formation_energy_ev_per_atom": -0.214, "static_dielectric_constant": 6.869, "refractive_index": 2.264, "tauc_gap_ev": 2.31, "bulk_modulus_gpa": 12.314, "shear_modulus_gpa": 5.773, "electronic_dielectric_constant": 5.041, "hse06_gap_between_levels_at_gamma_ev": 2.557, "failures": [], "structure_from_the_learned_potential": {"cubic_cell_side_angstrom": 13.924, "positions_angstrom": {"As": [[10.361, 11.06, 4.471], [6.241, 4.318, 13.433], [7.586, 8.047, 1.878], [8.56, 13.917, 8.451], [12.201, 12.597, 8.496], [13.102, 10.848, 10.012], [2.232, 1.456, 2.724], [9.968, 13.087, 2.935], [8.199, 1.293, 13.438], [6.583, 10.923, 7.455], [2.994, 0.211, 0.651], [7.217, 6.142, 6.373], [11.411, 10.842, 11.87], [7.009, 11.624, 1.689], [11.98, 4.943, 12.966], [1.265, 9.643, 3.073], [0.822, 12.143, 11.364], [11.813, 5.907, 6.892], [10.399, 13.37, 10.044], [6.727, 6.366, 12.021]], "Ge": [[12.683, 9.297, 5.854], [3.508, 12.623, 7.979], [11.476, 1.512, 1.06], [6.133, 11.643, 9.777], [4.749, 9.301, 12.095], [10.045, 7.6, 7.327], [10.177, 4.07, 6.779], [2.06, 10.373, 0.25], [10.726, 8.204, 13.888], [1.022, 4.897, 11.372], [3.475, 6.369, 10.818], [5.685, 0.734, 2.802], [10.804, 9.069, 3.098], [3.915, 6.438, 5.458], [13.278, 2.623, 5.695], [0.431, 1.601, 12.798], [10.234, 5.396, 9.796], [0.871, 1.041, 7.574], [8.306, 2.795, 1.543], [2.084, 4.47, 4.153], [2.423, 9.469, 6.316]], "S": [[5.219, 0.571, 0.627], [13.773, 4.084, 4.094], [2.638, 1.724, 12.947], [13.651, 0.212, 9.274], [1.369, 11.627, 1.953], [8.966, 7.13, 9.217], [12.603, 11.305, 4.888], [5.205, 12.491, 6.572], [5.501, 5.756, 10.196], [6.685, 10.087, 11.301], [1.922, 5.575, 9.439], [11.141, 8.603, 11.745], [3.268, 4.368, 6.063], [8.527, 4.555, 5.354], [11.089, 2.235, 5.856], [9.96, 5.297, 11.954], [2.977, 3.545, 2.331], [1.777, 11.322, 7.439], [13.423, 13.504, 12.673], [9.476, 3.524, 8.835], [13.429, 6.382, 12.006], [3.049, 0.886, 7.92], [2.083, 8.444, 1.309], [11.992, 13.476, 2.022], [11.228, 9.472, 7.555], [12.231, 7.811, 4.278], [8.343, 8.087, 6.005], [3.849, 0.616, 4.036], [3.183, 9.949, 4.297], [5.27, 7.524, 13.349], [9.415, 7.323, 2.929], [3.89, 7.961, 7.145], [9.636, 11.334, 10.553], [11.83, 9.68, 1.206], [8.532, 8.683, 13.851], [7.434, 9.957, 3.143], [11.391, 6.214, 0.782], [0.568, 8.325, 6.712], [2.422, 6.648, 3.821], [10.441, 1.508, 13.01], [6.81, 12.882, 3.55], [0.359, 3.21, 7.572], [12.291, 5.806, 9.056], [9.118, 12.211, 1.048], [7.313, 2.847, 12.06], [6.826, 2.578, 3.226], [6.968, 13.697, 10.033], [5.933, 6.414, 4.511], [3.965, 12.021, 10.071], [7.962, 4.885, 0.861], [13.524, 2.432, 0.793], [2.806, 5.285, 12.667], [10.352, 2.829, 2.461], [0.018, 2.909, 11.031], [4.073, 10.979, 13.425], [8.523, 11.977, 7.266], [3.2, 8.594, 10.672], [0.556, 10.244, 12.58], [0.183, 0.545, 5.512]]}}, "structure_relaxed_by_dft": {"cubic_cell_side_angstrom": 13.969, "positions_angstrom": {"As": [[10.413, 11.063, 4.465], [6.265, 4.372, 13.517], [7.641, 8.081, 1.911], [8.611, 13.966, 8.466], [12.285, 12.604, 8.499], [13.156, 10.853, 10.026], [2.192, 1.481, 2.762], [10.035, 13.113, 2.944], [8.169, 1.308, 13.518], [6.62, 10.903, 7.535], [2.934, 0.243, 0.675], [7.241, 6.142, 6.431], [11.457, 10.875, 11.889], [7.073, 11.644, 1.682], [12.013, 4.939, 12.984], [1.271, 9.679, 3.068], [0.815, 12.164, 11.381], [11.837, 5.925, 6.92], [10.488, 13.432, 10.053], [6.763, 6.425, 12.073]], "Ge": [[12.741, 9.323, 5.853], [3.519, 12.638, 7.99], [11.496, 1.506, 1.048], [6.152, 11.706, 9.823], [4.782, 9.364, 12.123], [10.095, 7.624, 7.355], [10.213, 4.083, 6.825], [2.1, 10.426, 0.223], [10.76, 8.208, 13.91], [1.03, 4.905, 11.389], [3.491, 6.406, 10.847], [5.65, 0.7, 2.804], [10.857, 9.073, 3.098], [3.917, 6.488, 5.502], [13.318, 2.643, 5.733], [0.411, 1.599, 12.827], [10.292, 5.43, 9.842], [0.886, 1.035, 7.595], [8.313, 2.8, 1.581], [2.057, 4.54, 4.182], [2.421, 9.509, 6.358]], "S": [[5.185, 0.51, 0.628], [13.796, 4.115, 4.127], [2.62, 1.754, 13.002], [13.726, 0.183, 9.299], [1.432, 11.669, 1.946], [9.002, 7.154, 9.238], [12.689, 11.323, 4.868], [5.173, 12.373, 6.545], [5.544, 5.849, 10.225], [6.73, 10.145, 11.339], [1.926, 5.626, 9.457], [11.175, 8.63, 11.761], [3.227, 4.424, 6.102], [8.546, 4.552, 5.4], [11.125, 2.237, 5.911], [9.983, 5.381, 12.005], [2.942, 3.569, 2.367], [1.763, 11.326, 7.532], [13.462, 13.545, 12.705], [9.52, 3.55, 8.886], [13.482, 6.385, 12.07], [3.076, 0.864, 7.885], [2.139, 8.501, 1.307], [12.045, 13.51, 2.001], [11.245, 9.531, 7.526], [12.286, 7.807, 4.293], [8.378, 8.07, 6.023], [3.818, 0.624, 4.062], [3.164, 10.029, 4.337], [5.295, 7.585, 13.391], [9.468, 7.318, 2.935], [3.913, 8.013, 7.192], [9.689, 11.415, 10.583], [11.853, 9.692, 1.191], [8.555, 8.658, 13.883], [7.619, 10.022, 3.167], [11.404, 6.201, 0.759], [0.573, 8.341, 6.737], [2.451, 6.721, 3.836], [10.421, 1.522, 13.06], [6.807, 12.903, 3.541], [0.38, 3.219, 7.605], [12.348, 5.849, 9.101], [9.151, 12.304, 1.026], [7.296, 2.866, 12.132], [6.78, 2.568, 3.215], [7.007, 13.778, 10.022], [5.954, 6.42, 4.568], [3.982, 12.082, 10.106], [8.02, 4.903, 0.866], [13.544, 2.441, 0.778], [2.825, 5.293, 12.678], [10.353, 2.745, 2.519], [0.016, 2.92, 11.05], [4.101, 11.065, 13.418], [8.531, 11.986, 7.309], [3.208, 8.637, 10.731], [0.559, 10.273, 12.624], [0.159, 0.552, 5.536]]}}, "run_times": ["melt and quench on a learned NEP in LAMMPS, and an anneal on PET-MAD-S 1.6, 6 runs (100 atoms): 1,213 to 1,430 s each on 4 vCPUs (AMD EPYC).", "r²SCAN+rVV10 relaxation in VASP, 6 runs (100 atoms): 318 to 749 s each on 16 vCPUs (AMD EPYC, Intel Xeon).", "r²SCAN response to a field in VASP, 4 runs (100 atoms): 1,762 to 3,090 s each on 16 vCPUs (AMD EPYC).", "r²SCAN+rVV10 force constants in VASP, 4 runs (100 atoms): 526 to 669 s each on 16 vCPUs (AMD EPYC).", "r²SCAN+rVV10 elastic constants in VASP, 6 runs (100 atoms): 755 to 1,237 s each on 16 vCPUs (AMD EPYC).", "HSE06 levels in VASP, 4 runs (100 atoms): 141 to 218 s each on 16 vCPUs (AMD EPYC, Intel Xeon).", "r²SCAN optical spectrum in VASP, 4 runs (100 atoms): 422 to 841 s each on 16 vCPUs (AMD EPYC, Intel Xeon)."]}